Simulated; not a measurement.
{"formula": "BaHf2F11", "space_group": "Ibam", "property": "Bader charges", "method": {"name": "r²SCAN, with Bader's analysis of the density", "program": "our DFT code", "known_error": "In our tests on over 100 crystals, our DFT code's and VASP's mean charges of an element differed by 0.01 e in the median, and by about 0.3 e at most, in perchlorates, where our DFT code's match a calculation with all the electrons."}, "notes": ["A Bader charge is not an oxidation state: in a salt it's usually smaller, and in an alloy it also counts how the atoms share the space.", "Our own script averages the atoms' charges, and gives any maximum of the density on a bond between two like atoms of a non-metal or metalloid to those atoms.", "Electrons between the atoms, as in an electride, count as an atom's unless the density has a maximum there.", "The values leave out spin–orbit coupling.", "The remaining notes are on the crystal's structure and ground state.", "r²SCAN can give a metal moments that are too large, or that the real one lacks, and can choose the wrong order."], "caution": "The crystal's structure or ground state is in some doubt; see the notes after the results.", "values": {"mean_charges_e": {"Ba": 1.79, "Hf": 2.94, "F": -0.7}, "mean_basin_volumes_Å3": {"Ba": 24.4, "Hf": 9.7, "F": 15.8}}, "structure": {"cell": {"a": 7.806, "b": 10.411, "c": 12.194}, "sites": [["Ba", "4a", 0, 0, 0.25], ["Hf", "8j", 0.1269, 0.3214, 0], ["F", "4d", 0.5, 0, 0], ["F", "8j", 0.1351, 0.718, 0], ["F", "16k", 0.1002, 0.1945, 0.1234], ["F", "16k", 0.2471, 0.0813, 0.3833]], "relaxed_in": "r²SCAN", "starting_structure": "a calculated one from the Alexandria database"}, "ground_state": {"method": "r²SCAN", "program": "our DFT code", "energy_above_hull_meV_per_atom": 106, "magnetic_order": "ferromagnetic", "kind_of_order_is_decided_in_this_method": false}, "notes_on_the_results": {"notes": ["The basins leave out 12% of the cell, where the density is under 0.001 electrons per bohr³.", "The remaining notes are on the crystal's structure and ground state.", "The magnetic order is undecided, since a rougher run with opposed spins, which are slight within the atomic spheres, ended near or below parallel spins and wasn't followed up.", "The ground state's Fermi level lies about 0.1 eV below a gap of about 7.5 eV, with 2 holes between them for every 28 atoms. The crystal's carriers and moments are those of holes in its anions' p bands. A functional without exact exchange spreads such holes too far, and so can a hybrid on the same symmetric structure. A real crystal would probably trap them, on single anions or in bonds between two, and not be a magnetic metal."]}, "run_times": {"this_property": ["Our DFT code, r²SCAN single point with Bader charges (28 atoms, 192 k-points, spin-polarised): 85 s on 16 vCPUs (AMD EPYC)."]}}